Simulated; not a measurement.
{"formula": "Cu2MgS2", "space_group": "P-3m1", "property": "band gap", "method": {"name": "HSE06, without phonons or spin–orbit coupling, but for the values that name the coupling", "program": "dft", "known_error": "In our tests on 80 compounds of Cu or Ag, HSE06 missed the measured gap by 0.35 eV on average, and was usually too narrow."}, "notes": ["HSE06's band edges were sought on its k-mesh, at points where the ground state's bands lie at or near their edges, and where its own levels pointed to a narrower gap. So a place that symmetry doesn't fix is usually taken from those bands, and is only rough.", "Coordinates of k are in the reciprocal axes of the conventional cell."], "values": {"band_gap_eV": 2.14, "gap_type": "indirect", "valence_top_at": "near k = (0.07, 0.06, 0)", "conduction_bottom_at": "Γ", "least_direct_gap_eV": 2.25, "least_direct_gap_at": "Γ", "band_gap_with_spin_orbit_eV": 2.13}, "structure": {"cell": {"a": 3.77, "c": 6.277}, "sites": [["Cu", "2d", "1/3", "2/3", 0.3919], ["Mg", "1a", 0, 0, 0], ["S", "2d", "1/3", "2/3", 0.7669]], "relaxed_in": "r²SCAN", "starting_structure": "a calculated one from the Open Quantum Materials Database"}, "ground_state": {"method": "r²SCAN", "program": "dft", "energy_above_hull_meV_per_atom": 61, "band_gap_eV": 1.37, "magnetic_order": "none"}, "notes_on_the_results": {"notes": ["At their nearest, the two edges' k-points lie 0.22 Å⁻¹ apart.", "The gap with spin–orbit coupling is HSE06's, less the 0.01 eV that the coupling takes from the gap in r²SCAN on this structure."]}, "run_times": {"this_property": ["HSE06 single point with band energies (5 atoms, 240 k-points, bands at 3 k-points): 16 s on 16 vCPUs (AMD EPYC).", "r²SCAN+SOC single point with band energies (5 atoms, 144 k-points, with a search for the band edges over many further k-points): 10 s on 16 vCPUs (AMD EPYC).", "Together these used 6.9 vCPU-minutes.", "Of these, the runs added for a study of the band edges with spin–orbit coupling (methods run: r²SCAN+SOC) used 2.7 vCPU-minutes.", "A calculation may also rest on runs that weren't added for it."]}}